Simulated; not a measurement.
{"material": "amorphous Zr₉₀Ge₅Hf₅ oxide", "nominal_atomic_percent": {"Ge": 1.67, "Hf": 1.67, "O": 66.67, "Zr": 30.0}, "how_its_cells_were_made": "The learned potential PET-MAD-S 1.6 cooled 6 melts of about 100 atoms (starting temperature 3700 to 4100 K) at 81 to 250 K/ps, with its pressure corrected to DFT's, to 45% of their starting temperature, and then to 300 K in a few ps. VASP, in r²SCAN+rVV10 without spin, then relaxed each glass's atoms and volume at 0 K. Springs kept the hot anions from pairing. So fast a quench leaves more disorder than a real glass has, and the composition may really crystallise or unmix.", "cell": "Number 5 of 6. One cell's values scatter about the glass's.", "atoms_in_the_cell": {"Ge": 1, "Hf": 2, "O": 66, "Zr": 30}, "structure": {"method": "A learned potential's quench, last relaxed in r²SCAN+rVV10 by our DFT code.", "cubic_cell_side_angstrom": 10.656, "positions_angstrom": {"Ge": [[2.95, 9.5, 6.68]], "Hf": [[2.99, 4.03, 6.65], [0.36, 2.15, 7.41]], "O": [[0.67, 6.68, 0.87], [5.46, 8.19, 7.83], [8.85, 10.08, 4.64], [7.12, 0.73, 9.95], [2.52, 9.52, 4.68], [5.11, 2.91, 2.01], [5.31, 3.33, 4.6], [3.14, 7.72, 6.38], [6.95, 8.78, 10.0], [5.81, 6.2, 1.82], [0.21, 0.36, 2.89], [7.61, 3.82, 1.43], [9.7, 1.46, 0.56], [10.16, 6.26, 8.46], [7.26, 4.74, 3.87], [4.25, 8.07, 10.56], [0.45, 3.74, 0.76], [7.07, 9.39, 2.62], [9.58, 5.25, 5.68], [4.75, 0.92, 3.94], [2.72, 1.34, 2.45], [8.28, 7.18, 3.91], [10.61, 1.14, 5.61], [1.62, 6.52, 3.77], [4.64, 8.4, 3.2], [7.89, 7.34, 1.08], [1.03, 3.74, 6.16], [4.61, 5.42, 7.36], [7.14, 1.62, 4.9], [2.3, 9.33, 1.68], [1.1, 9.26, 10.09], [4.8, 10.29, 1.23], [2.95, 8.99, 8.47], [5.2, 5.67, 9.84], [10.32, 3.67, 8.81], [2.65, 5.08, 0.38], [7.74, 3.49, 9.12], [8.07, 9.92, 7.83], [2.29, 3.96, 8.63], [10.64, 8.52, 3.33], [1.98, 6.66, 8.72], [6.54, 9.94, 5.86], [9.76, 0.97, 8.36], [5.62, 7.08, 5.04], [9.15, 5.4, 0.12], [3.18, 2.4, 5.46], [3.4, 4.75, 2.67], [9.63, 8.57, 9.21], [10.51, 8.04, 6.05], [9.35, 9.65, 1.03], [9.15, 2.85, 6.46], [4.95, 3.1, 10.18], [4.49, 0.47, 9.49], [10.02, 5.17, 3.07], [2.13, 1.27, 0.01], [4.52, 2.88, 7.54], [7.16, 1.22, 1.93], [6.95, 4.26, 6.71], [3.64, 5.24, 5.13], [9.08, 2.34, 3.36], [1.26, 3.27, 3.27], [7.47, 5.98, 8.38], [6.59, 1.33, 7.39], [4.28, 10.59, 6.77], [2.13, 1.42, 7.79], [1.21, 9.81, 6.88]], "Zr": [[8.09, 5.69, 2.19], [3.49, 2.85, 3.54], [9.01, 3.35, 10.64], [8.37, 7.09, 9.72], [6.86, 8.63, 4.44], [8.89, 4.69, 7.53], [6.91, 2.79, 3.27], [4.11, 7.07, 8.61], [0.7, 8.18, 8.19], [0.88, 1.81, 1.61], [5.84, 5.14, 5.37], [8.9, 10.47, 9.76], [3.09, 9.76, 10.41], [5.7, 1.33, 0.53], [5.91, 4.23, 8.55], [6.1, 10.03, 8.18], [5.24, 1.53, 5.88], [4.61, 4.77, 0.97], [5.99, 8.25, 1.15], [8.76, 0.16, 2.63], [3.65, 10.22, 3.04], [10.19, 6.84, 4.5], [0.93, 5.18, 9.71], [3.23, 2.16, 9.19], [8.3, 0.75, 6.37], [0.34, 9.91, 4.9], [0.45, 8.62, 1.33], [1.43, 5.16, 2.16], [10.17, 3.47, 4.63], [3.47, 7.18, 4.49]]}}, "density": {"method": "The volume that VASP's r²SCAN+rVV10 gave after the learned potential's quench.", "known_error": "It was 4% from the measured density (root mean square) in 45 oxide glasses and dense films.", "g_per_cm3": 5.79}, "thermal_conductivity": {"method": "Calculated by the harmonic theory of Allen and Feldman, in r²SCAN+rVV10 without spin, by our plane-wave PAW DFT code. That relaxed the cell's atoms again at its volume, to 0.003 eV/Å, and found its force constants by perturbation theory, at 500 eV and Γ. They were interpolated to 4×4×4 wavevectors, with the long-ranged forces of the Born charges. A mode's diffusivity sums its couplings to the others by the heat flux, and we gave that sum's delta function a Gaussian's standard deviation of 1.2 meV, which is four spacings of the lower half of the modes. The modes have Bose–Einstein statistics, and the structure is frozen at every temperature. Anharmonicity, the long free paths of sound waves, any electrons' heat and a film's interfaces are left out.", "known_error": "It usually reads low, and it failed its check on films. For about 55 bulk oxide glasses at room temperature, it gave a median 0.8 of the measured value, and 0.65 to 1.1 for eight in ten. About a quarter of those were measured as diffusivities, which we multiplied by our own heat capacities. For 19 oxide and nitride films the median was 0.8 too, but that range was 0.5 to 1.6, and it predicted the changes between one laboratory's films no better than assuming none. In–Zn and In–Ga–Zn oxides read 0.45 to 0.75, and no oxide of Hf or Zr could be checked. Other temperatures are nearly unchecked, and the cold values can be much lower still, as Si₃N₄'s was at 100 K.", "cautions": ["Some of these results are doubtful; see the notes after them."], "at_300_k_w_per_m_k": 1.08, "along_x_y_and_z_at_300_k_w_per_m_k": [1.1, 1.03, 1.11], "by_temperature_w_per_m_k": {"100 K": 0.522, "150 K": 0.741, "200 K": 0.895, "250 K": 1.0, "300 K": 1.08, "400 K": 1.17, "500 K": 1.22, "600 K": 1.25}, "notes_on_the_results": {"cautions": ["In this cell, some interpolated modes away from Γ are imaginary, and are left out."]}}, "dielectric_response": {"method": "Perturbation theory in r²SCAN+rVV10 by our DFT code, on a shifted 2×2×2 mesh, with the ions' part from the harmonic modes at Γ. One soft mode can dominate that part in a cell.", "known_error": "These weren't themselves checked against measurements. In 356 oxide cells both constants were a median 2% above those of a method in VASP, whose static constant erred by about 25% against measured oxides. That one was 1.6 to 1.8 times too high for five of nine films with much La or Zr, and only 0.4 to 0.6 of the four highest measured constants, those of Nb₂O₅, SrTa₂O₆, LaLuO₃ and a bismuth borate.", "electronic_dielectric_constant": 4.74, "static_dielectric_constant": 26.3, "mean_born_charges_e": {"Ge": 4.01, "Hf": 5.13, "O": -2.56, "Zr": 5.15}}, "notes_on_the_results": {"remarks": ["1 of the 6 melts showed Bragg peaks at first, and ended amorphous only when cooled again, faster."]}, "run_times": ["r²SCAN+rVV10 relaxation, perturbation theory with a field and Allen–Feldman sums in our DFT code (99 atoms): 769 s on 16 vCPUs (AMD EPYC)."]}